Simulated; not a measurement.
{"formula": "Nb4W3Cr", "space_group": "P4/mmm", "property": "magnetic ground state among collinear orders", "method": {"name": "r²SCAN", "program": "dft", "known_error": "On metals of V to Ni other than oxides and halides in our tests, it told rightly whether a magnet has a net moment or is an antiferromagnet in 82 of 96, made strong magnets' net moments 14% too large on average, and gave moments to 13 of 22 that have no magnetic order. Its competing phases and elements may have used any of our builds. Put on one zero, their energies agreed within 0.13 meV per atom in nine of ten, but about one magnetic run in fifty ended in another state."}, "notes": ["The moments are spins alone, and a site's is that within a sphere whose radius is about 0.4 of its atom's shortest bond.", "A label such as Nb2 counts that element's sites, in the structure's order.", "The values with spin–orbit coupling rest on a further run, with no atom moved and the spins started along c. All the others leave it out.", "r²SCAN puts the magnetic metals Cr, Fe and Co too low in energy beside many of their compounds, so one that has been made can seem unstable, most of all where that element is among its competing phases.", "Plain r²SCAN's moments in the antiferromagnetic metals that we tested were about right where the measured ones are large, but 1 to 2 μB too high where those are about 2 μB or less. Plain r²SCAN also gives moments, small or large, to many metals that have no magnetic order."], "caution": "Some of these results are doubtful; see the notes after them.", "structure": {"cell": {"a": 3.201, "c": 12.79}, "sites": [["Nb", "2g", 0, 0, 0.1272], ["Nb", "2g", 0, 0, 0.3805], ["W", "1c", 0.5, 0.5, 0], ["W", "2h", 0.5, 0.5, 0.2539], ["Cr", "1d", 0.5, 0.5, 0.5]], "relaxed_in": "r²SCAN", "starting_structure": "a calculated one from the Alexandria database"}, "values": {"magnetic_order": "antiferromagnetic", "kind_of_order_is_decided_in_this_method": false, "net_moment_μB_per_formula_unit": 0.0, "site_moments_μB": {"Nb2": [0.21, -0.21], "Cr": [1.06, -1.06]}, "with_spin_orbit": {"sizes_of_spin_moments_μB": {"Nb": {"from": 0.0, "to": 0.2}, "Cr": 1.0}}, "without_it_on_the_same_k_points": {"sizes_of_spin_moments_μB": {"Nb": {"from": 0.0, "to": 0.19}, "Cr": 0.95}}, "list_of_orders": [{"order": "the ground state's order (spins opposed in none of the Cr–Cr pairs at 3.20 Å, none at 4.53 Å and all at 12.79 Å)", "energy_meV_per_magnetic_atom": -3.2}, {"order": "parallel spins", "energy_meV_per_magnetic_atom": 0}, {"order": "spins opposed in 1/4 of the Cr–Cr pairs at 3.20 Å, half at 4.53 Å and none at 12.79 Å", "energy_meV_per_magnetic_atom": 5.6}, {"order": "spins opposed in half of the Cr–Cr pairs at 3.20 Å, all at 4.53 Å and none at 12.79 Å", "energy_meV_per_magnetic_atom": 10.0}]}, "ground_state": {"method": "r²SCAN", "program": "dft", "energy_above_hull_meV_per_atom": 79}, "notes_on_the_results": {"notes": ["By their coarse meshes of k-points, the list's energies can be several meV off.", "The magnetic order is undecided, since the lowest states are too close to rank with confidence. One of them has a net moment of 0.5 μB per formula unit, and the values are for another. Spins are parallel out to 11.54 Å, and opposed in all of the Cr–Cr pairs at 12.79 Å and in none at 12.81 Å. The spins form alternating (001) layers, 12.8 Å apart.", "This is the lowest state found from 13 collinear starts. The list's distances and energies, per Cr, are from rougher runs with fewer k-points, on the structure relaxed from parallel spins. With the full k-points, and relaxed only where that promised a gain, this state lies 1.4 meV per Cr below parallel spins. Relaxing this order promised next to no gain, so its structure is the one to which the parallel start relaxed. The list leaves out further states, from +12.6 up."]}}